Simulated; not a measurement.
{"formula": "WSe2", "space_group": "P6_3/mmc", "property": "point defect", "of": {"defect": "interstitial W"}, "method": {"name": "r²SCAN+rVV10 supercell at one k-point, searched from several starting structures in PBEsol, corrected for its size, and set against HSE06's band edges, with the energies of the states that are stable or nearly so from a larger supercell of 114 atoms", "program": "VASP 6.6.1, with our DFT code for the band edges and the permittivity, and pydefect 0.10.1 for the correction", "known_error": "This sort of defect wasn't checked systematically, but donors' levels deeper than 0.1 eV were 0.4 eV from measured ones on average, and anion vacancies' 0.6 eV; formation energies were 0.5 eV off for Schottky and Frenkel pairs, nearly all in halides, and a like calculation of neutral oxygen vacancies was 0.8 eV off; those tests had no larger supercell."}, "notes": ["Charges from +5 to −2 were calculated, in a supercell of 54 atoms whose images lie 9.9 Å apart. There, at one mean-value k-point, away from Γ, VASP relaxed 30 defect structures with PBEsol, and then, with r²SCAN+rVV10, the best at each charge that the defect held. A relaxation stops, often at its first step in the second functional, once it is predicted to gain under 4 meV more in the first or 8 meV in the second, and that gain is counted. One that runs out of steps may have up to 50 meV left. The size correction (after Kumagai and Oba) uses a static permittivity of 6.4 to 14.6 by axis.", "The remaining notes are on the crystal's structure and ground state.", "The gap in r²SCAN+rVV10 is typically 20 to 30% too narrow, by our tests."], "caution": "Some of these results are doubtful; see the notes after them.", "structure": {"cell": {"a": 3.3, "c": 13.149}, "sites": [["W", "2c", "1/3", "2/3", 0.25], ["Se", "4f", "1/3", "2/3", 0.6233]], "relaxed_in": "r²SCAN+rVV10", "starting_structure": "a measured one from the Crystallography Open Database"}, "values": {"host_band_gap_eV": 1.5, "stable_charges": null, "transition_levels": [{"charges": "+3/+2", "above_valence_band_eV": null, "below_conduction_band_eV": null}, {"charges": "+2/+1", "above_valence_band_eV": null, "below_conduction_band_eV": null}, {"charges": "+1/0", "above_valence_band_eV": null, "below_conduction_band_eV": null}, {"charges": "0/-1", "above_valence_band_eV": null, "below_conduction_band_eV": null}, {"charges": "-1/-2", "above_valence_band_eV": 1.25, "below_conduction_band_eV": 0.25}], "formation_energy_with_fermi_level_at_valence_band_top_eV": {"+4": 5.74, "+3": 4.79, "+2": null, "+1": 5.77, "0": null, "-1": 7.5, "-2": 8.76}, "formation_energy_with_fermi_level_in_mid_gap_eV": null, "growth_for_these_energies": {"favours_the_defect": "most", "chemical_potentials_from_elements_at_0_K_eV": {"W": 0.0}, "in_equilibrium_with": ["elemental W"]}, "opposite_growth": {"chemical_potentials_from_elements_at_0_K_eV": {"W": -1.84}, "in_equilibrium_with": ["elemental Se"], "adds_to_formation_energy_eV": 1.84}, "unpaired_electrons": {"+3": 3, "+2": 0, "+1": 1, "0": 0, "-1": 1, "-2": 0}}, "ground_state": {"method": "r²SCAN+rVV10", "program": "our DFT code", "energy_above_hull_meV_per_atom": 0, "magnetic_order": "none"}, "notes_on_the_results": {"notes": ["Aligned by the mean electrostatic potential, HSE06's valence-band top lies 0.18 eV below r²SCAN+rVV10's, and its conduction-band bottom 0.20 eV above r²SCAN+rVV10's, whose gap is 1.12 eV with the supercell's settings. These values leave out spin–orbit coupling, which narrows the ground state's gap by 0.08 eV. Unless it is said below, a deep level stays put while those edges move, so its depth changes by that edge's shift.", "With r²SCAN+rVV10, VASP also relaxed the states that are stable or nearly so in a larger supercell, of 114 atoms whose images lie 14.4 Å apart, and corrected them likewise. That changed their energies by +0.40 eV at +3, +0.09 eV at +2, +0.17 eV at +1, −0.04 eV at 0, −0.32 eV at −1 and −0.42 eV at −2. The results include those changes, while the structures, the relaxation that follows a capture and any other state's energy are the first cell's. Counting from the valence-band top, the first cell alone gave (+3/+1) at 0.60 eV; (+1/−1) at 1.11 eV; (−1/−2) at 1.36 eV. Not all of that is settled. A still larger cell might move (+3/+1), (+1/−1), (−1/−2) and the formation energy by up to as much again, either way.", "At a charge of +3, with three unpaired electrons and 80% of the atoms' spin on one W, it has 6 Se at 2.55 Å. At a charge of +1, with one unpaired electron and 50% of the atoms' spin on one W, it has 3 Se at 2.23 to 2.54 Å and 2 W at 2.50 Å, and one Se atom has moved 1.2 Å away from it. At a charge of −1, with one unpaired electron and 70% of the atoms' spin on four W, it has 1 W at 2.28 Å and 4 Se at 2.37 to 2.74 Å, and 2 Se atoms have moved 0.8 Å away from it. At a charge of −2, it has 1 W at 2.24 Å and 3 Se at 2.38 to 2.72 Å, and 3 Se atoms have moved 0.6 to 0.7 Å away from it.", "At a charge of 0 it or the atoms near it can rearrange, but the best such structure that was found misses being stable by 0.36 eV where it comes nearest: it has 4 Se at 2.33 to 2.40 Å.", "The following capture's numbers are only for information, and aren't settled, since the energy of one of its two charges isn't. At a charge of 0 the defect can capture an electron from the conduction-band bottom, which frees 0.99 eV. The atoms then rearrange, by 51.5 amu^½ Å in mass-weighted distance, and give 0.31 eV to phonons, so the emission peaks at 0.68 eV. An atom moves by 1.5 Å or more, so that distance is too long if a like site lies nearer. By the forces that set off that motion, the phonons' mean energy is 8 meV, and so the Huang–Rhys factor is 42. That makes the band 0.11 eV wide at half its height in the cold, and 0.30 eV at 300 K. The two states' parabolas cross 0.36 eV up, which is the classical barrier to capture without light. Any error in HSE06's gap passes into these energies. This capture is at the level (0/−1), 0.51 eV above the valence-band top and 0.99 eV below the conduction-band bottom. That isn't among the levels above, since the state at a charge of 0 misses being stable by 0.36 eV where it comes nearest. In that state, it has 4 Se at 2.33 to 2.40 Å.", "Where W has a partly filled d or f shell, its levels are less sure, since r²SCAN misplaces such a shell. That near the conduction-band bottom, and at so high a charge, (−1/−2) may not lie in the gap at all, given the error of the correction for the cell's size.", "The closed shell at a charge of +2 came out unstable beside a stable open one, from whose structure it wasn't started. So a lower form or spin of it may have been missed, and its energy and levels aren't settled. The closed shell at a charge of 0 came out unstable beside a stable open one, from whose structure it wasn't started. So a lower form or spin of it may have been missed, and its energy and levels aren't settled. That charge may be the lowest in mid-gap, so the energy there isn't settled.", "These numbers aren't settled, and are only for information. The charges that came out stable are +3, +1, −1 and −2. With the Fermi level at the valence-band top, the formation energy came out at 5.53 eV at a charge of +2 and 6.99 eV at 0. Counted from the valence-band top, the runs put the level (+3/+1) at 0.49 eV and the level (+1/−1) at 0.87 eV. In mid-gap the formation energy came out at 6.52 eV.", "The size correction reaches 1.6 eV in the first supercell, so the energy at a charge of +4 is less sure. Its structure at a charge of +2 isn't described here, and may differ by bonds that are broken or made. Each charge's spin was chosen in PBEsol, at a k-point that splits degenerate levels, so a higher one may be the true one. Only the nearest neighbours are listed, so longer bonds may be left out."]}, "run_times": {"this_property": ["Our DFT code, r²SCAN single point, 2 runs (6 atoms): 4 s (363 k-points) and 6 s (98 k-points) on 4 vCPUs.", "Our DFT code, r²SCAN single point with band energies, 3 runs (6 atoms): from 4 s (98 k-points, bands at 27 k-points) to 15 s (243 k-points, bands at 4 k-points) on 4 vCPUs, summing to 28 s.", "Our DFT code, HSE06 single point with band energies (6 atoms, 128 k-points, bands at 3 k-points): 21 s on 16 vCPUs (AMD EPYC).", "Our DFT code, r²SCAN DFPT Γ-point phonons, permittivity and Born charges with their ground state (6 atoms, 128 k-points, 128-point k-mesh for the density and further k-points of its own for the field's response): 44 s on 4 vCPUs (AMD EPYC 9R45).", "pydefect, finite-size charge corrections, 39 runs: 2 to 4 s each on 4 vCPUs, summing to 89 s.", "Its runs, timed or not, include those on the perfect crystal, and any on an element, but not those behind its hull of competing phases."]}}